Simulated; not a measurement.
{"formula": "KF", "space_group": "Fm-3m", "property": "the optical frequencies, with the atoms that move in each", "method": {"name": "lattice dynamics at Γ, starting from the crystal as relaxed in r²SCAN+D3", "program": "our DFT code", "run_in": "r²SCAN+D3", "as_run": ["Our DFT code calculated the vibrations at Γ by perturbation theory in r²SCAN+D3, for the relaxed crystal."], "in_general": "The harmonic frequencies at the zone centre of the primitive cell are calculated in the ground state's own method and magnetic order, for a metal or an insulator. They leave out the longitudinal shift, anharmonicity and the rest of the zone, so they can't show that a crystal is stable. Against 15 or more crystals' measurements, r²SCAN's and HSE06's highest frequency was typically 2 or 3% off, more if soft. Our DFT code gives the force constants, or VASP the forces on displaced atoms, from which our own scripts take them. The scripts impose the crystal's symmetry and the acoustic sum rule, and find the modes."}, "notes": ["Our DFT code calculated the vibrations at Γ by perturbation theory in r²SCAN+D3, for the relaxed crystal."], "structure": {"cell": {"a": 5.284}, "sites": [["K", "4a", 0, 0, 0], ["F", "4b", 0.5, 0.5, 0.5]], "relaxed_in": "r²SCAN+D3", "starting_structure": "a measured one from the Crystallography Open Database"}, "values": {"lowest_optical_vibration_at_Γ_in_cm⁻¹": 203, "highest_vibration_at_Γ_without_the_longitudinal_shift_in_cm⁻¹": 203}, "notes_on_the_results": {"notes": ["Optical vibrations at Γ in cm⁻¹: 203 (×3). Its kinetic energy is 67% F and 33% K. In a polar crystal these are the transverse frequencies.", "Each element's frequency in cm⁻¹, if one of its atoms moved in every primitive cell, all in step, with the other atoms held, as a root mean square over sites and directions: K 116 and F 166. That leaves out the forces between an atom and its own copies, the nearest 3.7 Å away, so an atom that moved alone could be far faster. The root mean square of all the frequencies at Γ, with the three acoustic ones as zero, is 143 cm⁻¹."]}, "run_times": {"this_calculation": ["Our DFT code, r²SCAN+D3 DFPT Γ-point phonons with their ground state (2 atoms, 6×6×6 k-mesh): 3 s on 4 vCPUs (Intel Xeon)."]}}